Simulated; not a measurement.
{"series": "Core levels after adsorption of Ru(EtCp)2 on Ru(0001)", "what_changes": "how the surface is ended", "about": "These values are gathered from the members' own records, and the series may have further members that aren't given here. A pair of members is compared in the methods that have both. The methods disagree on it if two put it in opposite orders, each by more than any stated margin, and it's otherwise too close to tell if one is within that margin. Signs are counted likewise. A percentage is null where the mean size is within the margin. Agreement between methods doesn't show that they're right.", "quantities": [{"quantity": "Ru 3d5/2 binding energy from the Fermi level, in eV", "methods_and_checks": ["Plane-wave PAW DFT in VASP 6.6.1, as the difference of total energies with and without a core hole, corrected on a surface for the hole's periodic images. Each functional takes the same structure, which r²SCAN+rVV10 in our DFT code relaxed, mostly from a learned potential's proposal. Each element's binding energies are tied to one measured line, so the functionals' agreement on their size shows little, and it's their changes between members that test them. The runs have a frozen core, and on our test molecules r²SCAN's 2p shifts of Al, Si, P and S were on average 6 to 7% larger than all-electron PySCF's, by up to 0.6 eV, and some metals' were off by as large a share or more. A small shift whose initial- and final-state parts nearly cancel can be off by a larger one. A member with unlike atoms of an element gives the sort that its note names. Unless the quantity names an element, that atom can be of another element from one member to the next, as the one that binds comes first. Outside metals each face has its own zero, its vacuum level, so a change of binding energy between faces includes that of their potentials, and spectra wouldn't show it as it stands. Members can differ in their site and coverage, and their own records have the known errors."], "members": [{"member": "bare Ru(0001)", "note": "3d5/2 of Ru in Ru(EtCp)2, bonded to 7 C, and to 3 Ru of the surface; its own record has a doubt; its sort is unchecked against measurements", "r²SCAN": 279.84, "RPBE": 279.84, "PBEsol": 279.83}, {"member": "Ru(0001), with a full layer of H in fcc hollows", "note": "3d5/2 of Ru in Ru(EtCp)2 (which has no bond to the surface), bonded to 10 C; its own record has a doubt; its sort is unchecked against measurements", "r²SCAN": 279.89, "RPBE": 279.91, "PBEsol": 279.83}, {"member": "Ru(0001), with a quarter layer of O in hcp hollows (2×2)", "note": "3d5/2 of Ru in Ru(EtCp)2, bonded to 10 C; its sort is unchecked against measurements", "r²SCAN": 280.14, "RPBE": 280.11, "PBEsol": 280.0}], "agreement": {"margin": 0.1, "all methods": {"on_each_member's_sign": {"agree": 3, "disagree": 0}, "on_each_pair's_order": {"agree": 2, "disagree": 0, "too_close_to_tell": 1}}, "RPBE against r²SCAN": {"on_each_member's_sign": {"agree": 3, "disagree": 0}, "on_each_pair's_order": {"agree": 2, "disagree": 0, "too_close_to_tell": 1}, "mean_difference": -0.00333, "mean_absolute_difference_as_percent_of_the_mean_size": 0.0, "mean_absolute_difference_in_changes_between_members_as_percent_of_their_mean_size": 16.7}, "PBEsol against r²SCAN": {"on_each_member's_sign": {"agree": 3, "disagree": 0}, "on_each_pair's_order": {"agree": 2, "disagree": 0, "too_close_to_tell": 1}, "mean_difference": -0.07, "mean_absolute_difference_as_percent_of_the_mean_size": 0.0, "mean_absolute_difference_in_changes_between_members_as_percent_of_their_mean_size": 43.3}}}, {"quantity": "shift from free Ru(EtCp)2's Ru bonded to 10 C, in eV", "methods_and_checks": ["Plane-wave PAW DFT in VASP 6.6.1, as the difference of total energies with and without a core hole, corrected on a surface for the hole's periodic images. Each functional takes the same structure, which r²SCAN+rVV10 in our DFT code relaxed, mostly from a learned potential's proposal. Each element's binding energies are tied to one measured line, so the functionals' agreement on their size shows little, and it's their changes between members that test them. The runs have a frozen core, and on our test molecules r²SCAN's 2p shifts of Al, Si, P and S were on average 6 to 7% larger than all-electron PySCF's, by up to 0.6 eV, and some metals' were off by as large a share or more. A small shift whose initial- and final-state parts nearly cancel can be off by a larger one. A member with unlike atoms of an element gives the sort that its note names. Unless the quantity names an element, that atom can be of another element from one member to the next, as the one that binds comes first. Outside metals each face has its own zero, its vacuum level, so a change of binding energy between faces includes that of their potentials, and spectra wouldn't show it as it stands. Members can differ in their site and coverage, and their own records have the known errors."], "members": [{"member": "bare Ru(0001)", "note": "3d5/2 of Ru in Ru(EtCp)2, bonded to 7 C, and to 3 Ru of the surface; counted from free Ru(EtCp)2's Ru bonded to 10 C; its own record has a doubt; its sort is unchecked against measurements", "r²SCAN": -0.59, "RPBE": -0.67, "PBEsol": -0.42}, {"member": "Ru(0001), with a full layer of H in fcc hollows", "note": "3d5/2 of Ru in Ru(EtCp)2 (which has no bond to the surface), bonded to 10 C; counted from free Ru(EtCp)2's Ru bonded to 10 C; its own record has a doubt; its sort is unchecked against measurements", "r²SCAN": -0.59, "RPBE": -0.62, "PBEsol": -0.57}, {"member": "Ru(0001), with a quarter layer of O in hcp hollows (2×2)", "note": "3d5/2 of Ru in Ru(EtCp)2, bonded to 10 C; counted from free Ru(EtCp)2's Ru bonded to 10 C; its sort is unchecked against measurements", "r²SCAN": -0.13, "RPBE": -0.24, "PBEsol": -0.12}], "agreement": {"margin": 0.1, "all methods": {"on_each_member's_sign": {"agree": 3, "disagree": 0}, "on_each_pair's_order": {"agree": 2, "disagree": 0, "too_close_to_tell": 1}}, "RPBE against r²SCAN": {"on_each_member's_sign": {"agree": 3, "disagree": 0}, "on_each_pair's_order": {"agree": 2, "disagree": 0, "too_close_to_tell": 1}, "mean_difference": -0.0733, "mean_absolute_difference_as_percent_of_the_mean_size": 16.8, "mean_absolute_difference_in_changes_between_members_as_percent_of_their_mean_size": 17.4}, "PBEsol against r²SCAN": {"on_each_member's_sign": {"agree": 3, "disagree": 0}, "on_each_pair's_order": {"agree": 2, "disagree": 0, "too_close_to_tell": 1}, "mean_difference": 0.0667, "mean_absolute_difference_as_percent_of_the_mean_size": 15.3, "mean_absolute_difference_in_changes_between_members_as_percent_of_their_mean_size": 34.8}}}, {"quantity": "C 1s binding energy from the Fermi level, in eV", "methods_and_checks": ["Plane-wave PAW DFT in VASP 6.6.1, as the difference of total energies with and without a core hole, corrected on a surface for the hole's periodic images. Each functional takes the same structure, which r²SCAN+rVV10 in our DFT code relaxed, mostly from a learned potential's proposal. Each element's binding energies are tied to one measured line, so the functionals' agreement on their size shows little, and it's their changes between members that test them. The runs have a frozen core, and on our test molecules r²SCAN's 2p shifts of Al, Si, P and S were on average 6 to 7% larger than all-electron PySCF's, by up to 0.6 eV, and some metals' were off by as large a share or more. A small shift whose initial- and final-state parts nearly cancel can be off by a larger one. A member with unlike atoms of an element gives the sort that its note names. Unless the quantity names an element, that atom can be of another element from one member to the next, as the one that binds comes first. Outside metals each face has its own zero, its vacuum level, so a change of binding energy between faces includes that of their potentials, and spectra wouldn't show it as it stands. Members can differ in their site and coverage, and their own records have the known errors."], "members": [{"member": "bare Ru(0001)", "note": "1s of C in Ru(EtCp)2, bonded to H and 2 C, and to 3 Ru of the surface; its own record has a doubt; its sort is unchecked against measurements", "r²SCAN": 284.51, "RPBE": 284.54, "PBEsol": 284.65}, {"member": "Ru(0001), with a full layer of H in fcc hollows", "note": "1s of C in Ru(EtCp)2 (which has no bond to the surface), bonded to H, 2 C and Ru; its own record has a doubt; its sort is unchecked against measurements. With a hole in every cell the work function is under 2 eV, so the species probably draws too many electrons.", "r²SCAN": 284.27, "RPBE": 284.36, "PBEsol": 284.42}, {"member": "Ru(0001), with a quarter layer of O in hcp hollows (2×2)", "note": "1s of C in Ru(EtCp)2, bonded to H, 2 C and Ru, and to Ru of the surface; its sort is unchecked against measurements", "r²SCAN": 284.45, "RPBE": 284.5, "PBEsol": 284.56}], "agreement": {"margin": 0.1, "all methods": {"on_each_member's_sign": {"agree": 3, "disagree": 0}, "on_each_pair's_order": {"agree": 2, "disagree": 0, "too_close_to_tell": 1}}, "RPBE against r²SCAN": {"on_each_member's_sign": {"agree": 3, "disagree": 0}, "on_each_pair's_order": {"agree": 2, "disagree": 0, "too_close_to_tell": 1}, "mean_difference": 0.0567, "mean_absolute_difference_as_percent_of_the_mean_size": 0.0, "mean_absolute_difference_in_changes_between_members_as_percent_of_their_mean_size": 25.0}, "PBEsol against r²SCAN": {"on_each_member's_sign": {"agree": 3, "disagree": 0}, "on_each_pair's_order": {"agree": 2, "disagree": 0, "too_close_to_tell": 1}, "mean_difference": 0.133, "mean_absolute_difference_as_percent_of_the_mean_size": 0.0, "mean_absolute_difference_in_changes_between_members_as_percent_of_their_mean_size": 16.7}}}, {"quantity": "shift from free Ru(EtCp)2's C bonded to H, 2 C and Ru, in eV", "methods_and_checks": ["Plane-wave PAW DFT in VASP 6.6.1, as the difference of total energies with and without a core hole, corrected on a surface for the hole's periodic images. Each functional takes the same structure, which r²SCAN+rVV10 in our DFT code relaxed, mostly from a learned potential's proposal. Each element's binding energies are tied to one measured line, so the functionals' agreement on their size shows little, and it's their changes between members that test them. The runs have a frozen core, and on our test molecules r²SCAN's 2p shifts of Al, Si, P and S were on average 6 to 7% larger than all-electron PySCF's, by up to 0.6 eV, and some metals' were off by as large a share or more. A small shift whose initial- and final-state parts nearly cancel can be off by a larger one. A member with unlike atoms of an element gives the sort that its note names. Unless the quantity names an element, that atom can be of another element from one member to the next, as the one that binds comes first. Outside metals each face has its own zero, its vacuum level, so a change of binding energy between faces includes that of their potentials, and spectra wouldn't show it as it stands. Members can differ in their site and coverage, and their own records have the known errors."], "members": [{"member": "bare Ru(0001)", "note": "1s of C in Ru(EtCp)2, bonded to H and 2 C, and to 3 Ru of the surface; counted from free Ru(EtCp)2's C bonded to H, 2 C and Ru (the one at 289.76 eV in r²SCAN, 1.43, 1.43 and 2.18 Å from its heavy neighbours); its own record has a doubt; its sort is unchecked against measurements", "r²SCAN": -0.21, "RPBE": -0.29, "PBEsol": -0.07}, {"member": "Ru(0001), with a full layer of H in fcc hollows", "note": "1s of C in Ru(EtCp)2 (which has no bond to the surface), bonded to H, 2 C and Ru; counted from free Ru(EtCp)2's C bonded to H, 2 C and Ru (the one at 289.76 eV in r²SCAN, 1.43, 1.43 and 2.18 Å from its heavy neighbours); its own record has a doubt; its sort is unchecked against measurements. With a hole in every cell the work function is under 2 eV, so the species probably draws too many electrons. Of its like atoms that share a line, only the one with the hole gives the shift. They differ in the gas, so a step to another member can include a change of atom.", "r²SCAN": -0.49, "RPBE": -0.49, "PBEsol": -0.45}, {"member": "Ru(0001), with a quarter layer of O in hcp hollows (2×2)", "note": "1s of C in Ru(EtCp)2, bonded to H, 2 C and Ru, and to Ru of the surface; counted from free Ru(EtCp)2's C bonded to H, 2 C and Ru (the one at 289.87 eV in r²SCAN, 1.43, 1.43 and 2.18 Å from its heavy neighbours); its sort is unchecked against measurements", "r²SCAN": -0.21, "RPBE": -0.28, "PBEsol": -0.14}], "agreement": {"margin": 0.1, "all methods": {"on_each_member's_sign": {"agree": 2, "disagree": 0, "too_close_to_tell": 1}, "on_each_pair's_order": {"agree": 2, "disagree": 0, "too_close_to_tell": 1}}, "RPBE against r²SCAN": {"on_each_member's_sign": {"agree": 3, "disagree": 0}, "on_each_pair's_order": {"agree": 2, "disagree": 0, "too_close_to_tell": 1}, "mean_difference": -0.05, "mean_absolute_difference_as_percent_of_the_mean_size": 16.5, "mean_absolute_difference_in_changes_between_members_as_percent_of_their_mean_size": 28.6}, "PBEsol against r²SCAN": {"on_each_member's_sign": {"agree": 2, "disagree": 0, "too_close_to_tell": 1}, "on_each_pair's_order": {"agree": 2, "disagree": 0, "too_close_to_tell": 1}, "mean_difference": 0.0833, "mean_absolute_difference_as_percent_of_the_mean_size": 27.5, "mean_absolute_difference_in_changes_between_members_as_percent_of_their_mean_size": 35.7}}}, {"quantity": "shift from free Ru(EtCp)2's C bonded to 3 C and Ru, in eV", "methods_and_checks": ["Plane-wave PAW DFT in VASP 6.6.1, as the difference of total energies with and without a core hole, corrected on a surface for the hole's periodic images. Each functional takes the same structure, which r²SCAN+rVV10 in our DFT code relaxed, mostly from a learned potential's proposal. Each element's binding energies are tied to one measured line, so the functionals' agreement on their size shows little, and it's their changes between members that test them. The runs have a frozen core, and on our test molecules r²SCAN's 2p shifts of Al, Si, P and S were on average 6 to 7% larger than all-electron PySCF's, by up to 0.6 eV, and some metals' were off by as large a share or more. A small shift whose initial- and final-state parts nearly cancel can be off by a larger one. A member with unlike atoms of an element gives the sort that its note names. Unless the quantity names an element, that atom can be of another element from one member to the next, as the one that binds comes first. Outside metals each face has its own zero, its vacuum level, so a change of binding energy between faces includes that of their potentials, and spectra wouldn't show it as it stands. Members can differ in their site and coverage, and their own records have the known errors."], "members": [{"member": "bare Ru(0001)", "note": "1s of C in Ru(EtCp)2, bonded to 3 C, and to Ru of the surface; counted from free Ru(EtCp)2's C bonded to 3 C and Ru; its own record has a doubt; its sort is unchecked against measurements", "r²SCAN": -0.98, "RPBE": -1.05, "PBEsol": -0.84}, {"member": "Ru(0001), with a full layer of H in fcc hollows", "note": "1s of C in Ru(EtCp)2 (which has no bond to the surface), bonded to 3 C and Ru; counted from free Ru(EtCp)2's C bonded to 3 C and Ru; its own record has a doubt; its sort is unchecked against measurements. With a hole in every cell the work function is under 2 eV, so the species probably draws too many electrons.", "r²SCAN": -0.75, "RPBE": -0.73, "PBEsol": -0.7}, {"member": "Ru(0001), with a quarter layer of O in hcp hollows (2×2)", "note": "1s of C in Ru(EtCp)2, bonded to 3 C and Ru; counted from free Ru(EtCp)2's C bonded to 3 C and Ru; its own record has a doubt; its sort is unchecked against measurements. With a hole in every cell the work function is under 2 eV, so the species probably draws too many electrons.", "r²SCAN": 0.0, "RPBE": -0.08, "PBEsol": 0.01}], "agreement": {"margin": 0.1, "all methods": {"on_each_member's_sign": {"agree": 2, "disagree": 0, "too_close_to_tell": 1}, "on_each_pair's_order": {"agree": 3, "disagree": 0}}, "RPBE against r²SCAN": {"on_each_member's_sign": {"agree": 2, "disagree": 0, "too_close_to_tell": 1}, "on_each_pair's_order": {"agree": 3, "disagree": 0}, "mean_difference": -0.0433, "mean_absolute_difference_as_percent_of_the_mean_size": 9.8, "mean_absolute_difference_in_changes_between_members_as_percent_of_their_mean_size": 10.2}, "PBEsol against r²SCAN": {"on_each_member's_sign": {"agree": 2, "disagree": 0, "too_close_to_tell": 1}, "on_each_pair's_order": {"agree": 3, "disagree": 0}, "mean_difference": 0.0667, "mean_absolute_difference_as_percent_of_the_mean_size": 11.6, "mean_absolute_difference_in_changes_between_members_as_percent_of_their_mean_size": 13.3}}}, {"quantity": "shift from free Ru(EtCp)2's C bonded to 2 H and 2 C, in eV", "methods_and_checks": ["Plane-wave PAW DFT in VASP 6.6.1, as the difference of total energies with and without a core hole, corrected on a surface for the hole's periodic images. Each functional takes the same structure, which r²SCAN+rVV10 in our DFT code relaxed, mostly from a learned potential's proposal. Each element's binding energies are tied to one measured line, so the functionals' agreement on their size shows little, and it's their changes between members that test them. The runs have a frozen core, and on our test molecules r²SCAN's 2p shifts of Al, Si, P and S were on average 6 to 7% larger than all-electron PySCF's, by up to 0.6 eV, and some metals' were off by as large a share or more. A small shift whose initial- and final-state parts nearly cancel can be off by a larger one. A member with unlike atoms of an element gives the sort that its note names. Unless the quantity names an element, that atom can be of another element from one member to the next, as the one that binds comes first. Outside metals each face has its own zero, its vacuum level, so a change of binding energy between faces includes that of their potentials, and spectra wouldn't show it as it stands. Members can differ in their site and coverage, and their own records have the known errors."], "members": [{"member": "bare Ru(0001)", "note": "1s of C in Ru(EtCp)2, bonded to 2 H and 2 C; counted from free Ru(EtCp)2's C bonded to 2 H and 2 C; its own record has a doubt; its sort is unchecked against measurements", "r²SCAN": -0.66, "RPBE": -0.8, "PBEsol": -0.61}, {"member": "Ru(0001), with a full layer of H in fcc hollows", "note": "1s of C in Ru(EtCp)2 (which has no bond to the surface), bonded to 2 H and 2 C; counted from free Ru(EtCp)2's C bonded to 2 H and 2 C; its sort is unchecked against measurements", "r²SCAN": -1.01, "RPBE": -1.03, "PBEsol": -0.99}, {"member": "Ru(0001), with a quarter layer of O in hcp hollows (2×2)", "note": "1s of C in Ru(EtCp)2, bonded to 2 H and 2 C; counted from free Ru(EtCp)2's C bonded to 2 H and 2 C; its sort is unchecked against measurements", "r²SCAN": -0.31, "RPBE": -0.39, "PBEsol": -0.31}], "agreement": {"margin": 0.1, "all methods": {"on_each_member's_sign": {"agree": 3, "disagree": 0}, "on_each_pair's_order": {"agree": 3, "disagree": 0}}, "RPBE against r²SCAN": {"on_each_member's_sign": {"agree": 3, "disagree": 0}, "on_each_pair's_order": {"agree": 3, "disagree": 0}, "mean_difference": -0.08, "mean_absolute_difference_as_percent_of_the_mean_size": 12.1, "mean_absolute_difference_in_changes_between_members_as_percent_of_their_mean_size": 17.1}, "PBEsol against r²SCAN": {"on_each_member's_sign": {"agree": 3, "disagree": 0}, "on_each_pair's_order": {"agree": 3, "disagree": 0}, "mean_difference": 0.0233, "mean_absolute_difference_as_percent_of_the_mean_size": 3.5, "mean_absolute_difference_in_changes_between_members_as_percent_of_their_mean_size": 7.1}}}, {"quantity": "shift from free Ru(EtCp)2's C bonded to 3 H and C, in eV", "methods_and_checks": ["Plane-wave PAW DFT in VASP 6.6.1, as the difference of total energies with and without a core hole, corrected on a surface for the hole's periodic images. Each functional takes the same structure, which r²SCAN+rVV10 in our DFT code relaxed, mostly from a learned potential's proposal. Each element's binding energies are tied to one measured line, so the functionals' agreement on their size shows little, and it's their changes between members that test them. The runs have a frozen core, and on our test molecules r²SCAN's 2p shifts of Al, Si, P and S were on average 6 to 7% larger than all-electron PySCF's, by up to 0.6 eV, and some metals' were off by as large a share or more. A small shift whose initial- and final-state parts nearly cancel can be off by a larger one. A member with unlike atoms of an element gives the sort that its note names. Unless the quantity names an element, that atom can be of another element from one member to the next, as the one that binds comes first. Outside metals each face has its own zero, its vacuum level, so a change of binding energy between faces includes that of their potentials, and spectra wouldn't show it as it stands. Members can differ in their site and coverage, and their own records have the known errors."], "members": [{"member": "bare Ru(0001)", "note": "1s of C in Ru(EtCp)2, bonded to 3 H and C; counted from free Ru(EtCp)2's C bonded to 3 H and C; its own record has a doubt; its sort is unchecked against measurements", "r²SCAN": -0.4, "RPBE": -0.54, "PBEsol": -0.4}, {"member": "Ru(0001), with a full layer of H in fcc hollows", "note": "1s of C in Ru(EtCp)2 (which has no bond to the surface), bonded to 3 H and C; counted from free Ru(EtCp)2's C bonded to 3 H and C; its sort is unchecked against measurements", "r²SCAN": -1.12, "RPBE": -1.12, "PBEsol": -1.08}, {"member": "Ru(0001), with a quarter layer of O in hcp hollows (2×2)", "note": "1s of C in Ru(EtCp)2, bonded to 3 H and C; counted from free Ru(EtCp)2's C bonded to 3 H and C; its own record has a doubt; its sort is unchecked against measurements. With a hole in every cell the work function is under 2 eV, so the species probably draws too many electrons.", "r²SCAN": -0.2, "RPBE": -0.25, "PBEsol": -0.19}], "agreement": {"margin": 0.1, "all methods": {"on_each_member's_sign": {"agree": 3, "disagree": 0}, "on_each_pair's_order": {"agree": 3, "disagree": 0}}, "RPBE against r²SCAN": {"on_each_member's_sign": {"agree": 3, "disagree": 0}, "on_each_pair's_order": {"agree": 3, "disagree": 0}, "mean_difference": -0.0633, "mean_absolute_difference_as_percent_of_the_mean_size": 11.0, "mean_absolute_difference_in_changes_between_members_as_percent_of_their_mean_size": 15.2}, "PBEsol against r²SCAN": {"on_each_member's_sign": {"agree": 3, "disagree": 0}, "on_each_pair's_order": {"agree": 3, "disagree": 0}, "mean_difference": 0.0167, "mean_absolute_difference_as_percent_of_the_mean_size": 2.9, "mean_absolute_difference_in_changes_between_members_as_percent_of_their_mean_size": 4.3}}}, {"quantity": "shift from the substrate's own line, of a surface atom that the species has changed, in eV", "methods_and_checks": ["Plane-wave PAW DFT in VASP 6.6.1, as the difference of total energies with and without a core hole, corrected on a surface for the hole's periodic images. Each functional takes the same structure, which r²SCAN+rVV10 in our DFT code relaxed, mostly from a learned potential's proposal. Each element's binding energies are tied to one measured line, so the functionals' agreement on their size shows little, and it's their changes between members that test them. The runs have a frozen core, and on our test molecules r²SCAN's 2p shifts of Al, Si, P and S were on average 6 to 7% larger than all-electron PySCF's, by up to 0.6 eV, and some metals' were off by as large a share or more. A small shift whose initial- and final-state parts nearly cancel can be off by a larger one. A member with unlike atoms of an element gives the sort that its note names. Unless the quantity names an element, that atom can be of another element from one member to the next, as the one that binds comes first. Outside metals each face has its own zero, its vacuum level, so a change of binding energy between faces includes that of their potentials, and spectra wouldn't show it as it stands. Members can differ in their site and coverage, and their own records have the known errors."], "members": [{"member": "bare Ru(0001)", "note": "3d5/2 of surface Ru bonded to 9 Ru, and to 2 C of the species; its own record has a doubt; its sort is unchecked against measurements", "r²SCAN": -0.25, "RPBE": -0.23, "PBEsol": -0.22}, {"member": "Ru(0001), with a quarter layer of O in hcp hollows (2×2)", "note": "3d5/2 of surface Ru bonded to H and 9 Ru, and to C of the species; its sort is unchecked against measurements", "r²SCAN": -0.39, "RPBE": -0.36, "PBEsol": -0.34}], "agreement": {"margin": 0.1, "all methods": {"on_each_member's_sign": {"agree": 2, "disagree": 0}, "on_each_pair's_order": {"agree": 1, "disagree": 0}}, "RPBE against r²SCAN": {"on_each_member's_sign": {"agree": 2, "disagree": 0}, "on_each_pair's_order": {"agree": 1, "disagree": 0}, "mean_difference": 0.025, "mean_absolute_difference_as_percent_of_the_mean_size": 7.8, "mean_absolute_difference_in_changes_between_members_as_percent_of_their_mean_size": 7.1}, "PBEsol against r²SCAN": {"on_each_member's_sign": {"agree": 2, "disagree": 0}, "on_each_pair's_order": {"agree": 1, "disagree": 0}, "mean_difference": 0.04, "mean_absolute_difference_as_percent_of_the_mean_size": 12.5, "mean_absolute_difference_in_changes_between_members_as_percent_of_their_mean_size": 14.3}}}]}